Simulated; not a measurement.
{"formula": "TiRhSb", "space_group": "F-43m", "property": "Pockels effect", "method": {"name": "r²SCAN perturbation theory for χ⁽²⁾, the Raman tensors, the Born charges and the vibrations at Γ, in a clamped cell at 0 K and at low optical frequency", "program": "The DFT code, with our own scripts for combining those by Veithen, Gonze and Ghosez's formula", "known_error": "In our tests on three crystals whose gaps in r²SCAN are under 1.5 eV, CdSe's r was 0.9 times the measured one, GaAs's 1.4 times, and CuCl's had the wrong sign."}, "notes": ["r is in Voigt's notation, with x, y and z along a, b and c. Symmetry gives the entries that aren't listed, and all change sign in the inverted crystal.", "Each largest value is over all polarisations of the light and directions of the field. The field's sense, which isn't given, is the one that makes r positive, and its parts' signs follow that.", "A field E changes the refractive index n by −n³rE/2.", "A direction in square brackets is a lattice vector's.", "The values leave out spin–orbit coupling."], "caution": "The crystal's structure or ground state is in some doubt; see the notes after the results.", "structure": {"cell": {"a": 6.105}, "sites": [["Ti", "4a", 0, 0, 0], ["Rh", "4c", 0.25, 0.25, 0.25], ["Sb", "4b", 0.5, 0.5, 0.5]], "relaxed_in": "r²SCAN", "starting_structure": "a calculated one from the Materials Cloud three-dimensional crystals database, as copied in the data set Massive Atomic Diversity"}, "values": {"largest_r_pm_per_V": 1.43, "largest_n3r_pm_per_V": 103, "largest_n3r_over_the_permittivity_along_the_field_pm_per_V": 4.0, "of_the_largest_r": {"light_polarised": "along [111]", "field": "along [111]", "electrons_part_pm_per_V": 0.2, "ions_part_pm_per_V": 1.23, "clamped_permittivity_along_the_field": 25.7, "vibrations_that_give_most": [{"frequency_cm-1": 230, "part_pm_per_V": 1.39, "kinetic_energy": "62% on Ti and 38% on Rh"}, {"frequency_cm-1": 207, "part_pm_per_V": -0.16, "kinetic_energy": "55% on Sb, 25% on Rh and 21% on Ti"}]}, "r_pm_per_V": {"r41": -1.24}, "electrons_parts_pm_per_V": {"r41": -0.18}, "ions_parts_pm_per_V": {"r41": -1.07}, "refractive_index": 4.157}, "ground_state": {"method": "r²SCAN", "program": "dft", "energy_above_hull_meV_per_atom": 0, "magnetic_order": "none"}, "notes_on_the_results": {"notes": ["The electrons' response keeps r²SCAN's own gap, which is about 0.9 eV on its k-mesh, though a mesh can miss the band edges. The cell is clamped, as above its acoustic resonances, so the part that a piezoelectric strain adds is left out.", "The product n³r is largest for about the same light and field as r.", "The ratio of n³r to the clamped permittivity along the field is largest for about the same light and field as r.", "The remaining notes are on the crystal's structure and ground state.", "Without spin–orbit coupling, a narrow gap in r²SCAN of a compound of Sb, Te, Hg or Tl can be too wide as well as too narrow."]}, "run_times": {"this_property": ["r²SCAN DFPT Raman tensors and χ⁽²⁾ with their ground state (3 atoms, 6×6×6 k-mesh, 6×6×6 k-mesh for the density and further k-points of its own for the field's response): 13 s on 16 vCPUs (AMD EPYC).", "r²SCAN DFPT Γ-point phonons, permittivity and Born charges with their ground state (3 atoms, 7×7×7 k-mesh, 7×7×7 k-mesh for the density and further k-points of its own for the field's response): 15 s on 4 vCPUs (AMD EPYC).", "Together these used 4.5 vCPU-minutes."]}}